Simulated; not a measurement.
{"formula": "Na2Ir(OH)6", "space_group": "P-1", "property": "refractive index and optical absorption", "method": {"name": "r²SCAN+rVV10 by independent particles, moved to HSE06's gap, without excitons, local fields, phonons or spin–orbit coupling", "program": "dft", "known_error": "We have no test on magnets, and in our tests on 54 other crystals with direct gaps over 1.2 eV, it missed the refractive index measured below the gap by 3% on average."}, "notes": ["Spin–orbit coupling, which is left out, may change the gap and this spectrum.", "The onsets share the error of HSE06's gap. In our one test on a magnet of a 4d or 5d metal HSE06's gap was about 2 eV wider than the measured one, and in 44 magnetic insulators of 3d metals it missed by 0.7 eV on average.", "The remaining notes are on the crystal's structure and ground state.", "Without a U, the gap in r²SCAN+rVV10 of a compound with moments on an open d shell can be several times too narrow.", "The magnetic orders were compared without spin–orbit coupling, which is strong on Ir, and can change which is lowest.", "r²SCAN+rVV10 can choose the wrong magnetic order, or give one to a crystal that really has none."], "caution": "Some of these results are doubtful; see the notes after them.", "values": {"refractive_index_at_long_wavelengths": 1.77, "electronic_permittivity": 3.15, "refractive_index_at_589_nm": 1.86, "refractive_index_at_589_nm_by_polarisation": {"at 38° from c": 1.78, "at 17° from b": 1.87, "at 46° from a": 1.92}, "birefringence_at_long_wavelengths": 0.093, "birefringence_at_589_nm": 0.135, "abbe_number": null, "onset_of_direct_absorption_at_1_per_μm_eV": 2.1, "onset_above_band_gap_eV": 0.11, "onset_of_direct_absorption_at_10_per_μm_eV": 4.42, "direct_absorption_at_589_nm_per_μm": 1.0, "efficiency_of_an_ideal_solar_cell_0.5_μm_thick_by_direct_absorption_percent": 11.7}, "structure": {"cell": {"a": 5.643, "b": 5.706, "c": 5.725, "alpha": 60.53, "beta": 61.25, "gamma": 60.99}, "sites": [["Na", "2i", 0.3362, 0.3307, 0.3349], ["Ir", "1a", 0, 0, 0], ["O", "2i", 0.0915, 0.3632, 0.7871], ["O", "2i", 0.2076, 0.9185, 0.6259], ["O", "2i", 0.3733, 0.7912, 0.0753], ["H", "2i", 0.1078, 0.8244, 0.6208], ["H", "2i", 0.1738, 0.3811, 0.8895], ["H", "2i", 0.3749, 0.8598, 0.1991]], "relaxed_in": "r²SCAN+rVV10", "starting_structure": "a calculated one from the Open Quantum Materials Database"}, "ground_state": {"method": "r²SCAN+rVV10", "program": "dft", "energy_above_hull_meV_per_atom": 21, "magnetic_order": "antiferromagnetic"}, "notes_on_the_results": {"notes": ["Every transition is moved up by 1.42 eV, which makes the least direct gap 2.03 eV, as in HSE06. The band gap in HSE06 is 1.99 eV, and without phonons nothing is absorbed between the two.", "The transition across r²SCAN+rVV10's least direct gap is forbidden or nearly so: its Kane energy 2|p|²/m is under 0.01 eV. No transition at that point up to 3.0 eV higher has a mean Kane energy of 1 eV.", "Some polarisation reaches 1 per μm at 2.05 eV, and each has done so by 2.43 eV. But they don't all reach it at once until 2.75 eV.", "Up to 9 eV, the mean ε₂, smoothed, has peaks of 0.29 at 2.4 eV, 0.55 at 2.9 eV, 2.0 at 4.8 eV and 4.6 at 8.8 eV.", "Light of 589 nm lies above the direct gap, so the index there is the real part of a complex one, which we haven't tested and which can change fast with the wavelength. The mean index doesn't rise from 656 nm to 486, where it is 1.83 and 1.79, so it has no Abbe number.", "Sunlight (AM1.5G) offers 14.7 mA/cm² above the band gap of 1.99 eV, of which a film 500 nm thick on a mirror, with no reflection at its front, absorbs 7.6. With only the radiative loss of a perfect absorber with that gap, a film's efficiency would be 11.7%. That is as uncertain as the absorption near the edge.", "The shift exceeds the gap that it corrects, so the strength of the absorption near the edge is uncertain. Where that absorption is strong, the index is uncertain too, even at long wavelengths. In a magnet one shift for all transitions is crude, and those within an ion's own shell, which colour many such crystals, are missing. Local fields would lower the index and the absorption most for light polarised perpendicular to its layers. In our tests on four layered semiconductors, that index less the one within the layers was 0.2 to 0.6 too high, so a large birefringence may be half the real one, and a small one many times too small or of the wrong sign. If p, d or f levels of Ir form a band edge, spin–orbit coupling mixes them, which can brighten a weak or forbidden transition, though not one that parity forbids, and can shrink the spread between polarisations.", "HSE06 can hold up moments and open a false gap in a compound of a 4d or 5d metal that is really a metal, as many ruthenates and molybdates are.", "The remaining notes are on the crystal's structure and ground state.", "The crystal's relaxation began in space group R-3 with 15 atoms in the primitive cell, and didn't keep that symmetry."]}, "run_times": {"this_property": ["HSE06 single point with band energies (30 atoms, 36 k-points, bands at 6 k-points, spin-polarised): 56 s on 16 vCPUs (AMD EPYC).", "r²SCAN+rVV10 single point with independent-particle optics, 2 runs (30 atoms, 150 k-points, spin-polarised): 42 s (1 k-point for the optics, 46 empty bands) and 13 min (79 empty bands) on 16 vCPUs (AMD EPYC).", "Together these used 3.8 vCPU-hours."]}}